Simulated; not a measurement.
{"formula": "Si", "space_group": "P6_3/mmc", "property": "point defect", "of": {"defect": "B on Si's site"}, "method": {"name": "HSE06 supercell at one k-point, with the atoms held where r²SCAN left them after a search in PBEsol, and corrected for its size", "program": "VASP 6.6.1, with our DFT code for the band gap and the permittivities, and pydefect 0.10.1 for the correction", "known_error": "Only two deep acceptors' levels were checked, which were 0.06 and 0.13 eV deeper than measured."}, "notes": ["Charges from +1 to −1 were calculated, in a supercell of 48 atoms whose images lie 9.9 Å apart. There, at one mean-value k-point, away from Γ, VASP relaxed six defect structures with PBEsol, and then, with r²SCAN, the best at each charge that the defect held. A relaxation stops, often at its first step in the second functional, once it is predicted to gain under 4 meV more in the first or 8 meV in the second, and that gain is counted. One that runs out of steps may have up to 50 meV left. The size correction (after Kumagai and Oba) uses a static permittivity of 11.4 to 12.3 by axis.", "Only the nearest neighbours are listed, so longer bonds may be left out.", "A shallow level's depth isn't the hybrid's own, since the model takes its mass and permittivity from the study in r²SCAN."], "caution": "Some of these results are doubtful; see the notes after them.", "structure": {"cell": {"a": 3.833, "c": 6.341}, "sites": [["Si", "4f", "1/3", "2/3", 0.0631]], "relaxed_in": "r²SCAN", "starting_structure": "a calculated one from the Materials Project"}, "values": {"host_band_gap_eV": 0.97, "stable_charges": [0, -1], "transition_levels": [{"charges": "0/-1", "above_valence_band_eV": 0.04, "below_conduction_band_eV": 0.93, "kind": "shallow acceptor"}]}, "measured": ["Measured on Si (Fd-3m): defect level above the valence band 0.045 eV (for B, acceptor, -/0).", "Measured on Si (diamond, Fd-3m): defect level above the valence band 0.045 eV (for B, acceptor).", "Measured on Si (Fd-3m): defect level above the valence band 0.045 eV (for B, shallow acceptor)."], "ground_state": {"method": "r²SCAN", "program": "our DFT code", "energy_above_hull_meV_per_atom": 13, "magnetic_order": "none"}, "notes_on_the_results": {"notes": ["VASP then ran HSE06 on two of the defect's structures and on the perfect cell, with the atoms held. Those are the states that were stable in r²SCAN or might become so, and the hybrid hasn't tested any other charge. The valence-band top is the perfect cell's highest level, moved by r²SCAN's step from its k-point to the true top, and the gap of 1.0 eV is HSE06's by our DFT code.", "As the Fermi level rises through the gap, the defect's charge goes from 0 to −1. (0/−1) is shallow: no deeper state of its hole was found, and a hydrogen-like model with a calculated band mass of 0.39 free-electron masses binds it by roughly 0.039 eV. No positive state was found to be stable in the gap.", "Counting from the valence-band top, the study from r²SCAN's energies, in the same gap, has (0/−1) shallow, about 0.039 eV from the valence-band top by a hydrogen-like model.", "At a charge of −1, it has 4 Si at 2.07 to 2.10 Å, where Si had 4 Si at 2.36 Å.", "In HSE06 some of the charge is in a band at a charge of 0, so that state is left out.", "These further numbers aren't settled. A state at a charge of 0 isn't counted, since some of the charge is in a band. If it is counted, then by HSE06's own states, at 0 and −1, (0/−1) lies 0.09 eV inside the valence band. The energy of so spread a hole depends on the cell. At its one k-point, the perfect crystal's highest filled level lies 0.50 eV below the valence-band top, and the hole gains up to 0.14 eV by exchange with itself.", "The remaining notes are on the crystal's structure and ground state.", "Another structure of this formula, a measured one (COD 4104917) in space group Fd-3m, lies 13 meV per atom below the crystal.", "At its size, the gap in r²SCAN is typically 20 to 40% too narrow, by our tests, and can be under half the real one."]}, "run_times": {"this_property": ["Our DFT code, r²SCAN single point (4 atoms, 144 k-points): 10 s on 4 vCPUs (Intel Xeon).", "Our DFT code, HSE06 single point with band energies (4 atoms, 245 k-points, bands at 2 k-points): 12 s on 16 vCPUs (AMD EPYC).", "Our DFT code, r²SCAN single point with band energies (4 atoms, 320 k-points, bands at 4 k-points): 13 s on 4 vCPUs (Intel Xeon).", "Our DFT code, r²SCAN DFPT Γ-point phonons, permittivity and Born charges with their ground state (4 atoms, 320 k-points, 1,568-point k-mesh for the density and further k-points of its own for the field's response): 2.9 min on 4 vCPUs (Intel Xeon).", "pydefect, finite-size charge corrections, 6 runs: 2 s each on 4 vCPUs, summing to 12 s.", "Its runs, timed or not, include those on the perfect crystal, and the semilocal search for the defect's structures."]}}